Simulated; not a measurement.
{"material": "amorphous Zn₆₂In₂₀Ga₁₃Sn₅ oxide", "nominal_atomic_percent": {"Ga": 5.87, "In": 9.03, "O": 54.85, "Sn": 2.26, "Zn": 27.99}, "how_its_cells_were_made": "The learned potential PET-MAD-S 1.6 cooled 6 melts of about 101 atoms (starting temperature 2700 to 3400 K) at 60 to 75 K/ps, with its pressure corrected to DFT's, to 45% of their starting temperature, and then to 300 K in a few ps. VASP, in r²SCAN+rVV10 without spin, then relaxed each glass's atoms and volume at 0 K. Springs kept the hot anions from pairing. So fast a quench leaves more disorder than a real glass has, and the composition may really crystallise or unmix.", "cell": "Number 5 of 6. One cell's values scatter about the glass's.", "atoms_in_the_cell": {"Ga": 6, "In": 10, "O": 56, "Sn": 2, "Zn": 28}, "structure": {"method": "A learned potential's quench, last relaxed in r²SCAN+rVV10 by our DFT code.", "cubic_cell_side_angstrom": 10.837, "positions_angstrom": {"Ga": [[2.78, 5.43, 10.4], [3.06, 0.92, 7.62], [9.36, 5.26, 3.25], [4.36, 6.03, 8.09], [9.56, 9.75, 3.42], [4.04, 0.82, 10.69]], "In": [[1.97, 3.98, 7.75], [2.83, 5.05, 4.83], [7.4, 2.36, 6.67], [4.66, 9.69, 3.14], [9.18, 3.37, 9.16], [6.96, 9.23, 1.03], [7.78, 7.53, 4.22], [10.66, 1.01, 7.35], [3.46, 8.45, 0.14], [1.29, 2.12, 10.58]], "O": [[10.5, 7.89, 10.41], [5.48, 5.03, 0.68], [8.69, 1.58, 8.17], [2.78, 6.47, 1.14], [7.15, 2.57, 2.53], [8.96, 9.23, 5.12], [6.72, 6.42, 5.67], [2.79, 1.29, 1.13], [2.87, 1.35, 9.35], [9.45, 0.57, 2.73], [9.73, 5.33, 9.65], [2.88, 2.39, 6.57], [4.83, 10.02, 10.36], [4.57, 5.94, 3.96], [10.08, 10.06, 8.27], [4.2, 0.83, 4.0], [8.49, 8.49, 2.41], [1.65, 4.15, 0.43], [5.23, 8.06, 1.64], [5.76, 2.52, 7.97], [4.14, 7.58, 7.08], [10.1, 2.69, 0.25], [9.16, 7.12, 7.76], [6.15, 10.78, 2.18], [0.83, 7.89, 6.84], [10.46, 5.83, 1.89], [1.44, 0.88, 3.54], [5.98, 3.25, 5.16], [7.98, 0.05, 0.02], [2.87, 9.34, 1.99], [2.19, 3.66, 3.41], [6.14, 5.47, 8.55], [0.28, 9.0, 2.76], [8.54, 4.11, 7.09], [7.22, 7.94, 10.28], [1.63, 6.46, 3.9], [1.63, 10.78, 6.78], [7.54, 5.53, 2.94], [10.28, 1.99, 5.63], [7.51, 3.58, 10.45], [9.79, 3.59, 3.78], [0.49, 2.67, 8.56], [2.26, 8.98, 9.19], [3.77, 4.25, 9.26], [6.07, 8.87, 4.54], [5.32, 2.08, 0.03], [0.94, 4.77, 6.05], [4.14, 6.84, 9.78], [7.43, 1.02, 5.08], [3.0, 9.04, 4.95], [0.44, 0.15, 0.19], [9.5, 6.35, 4.71], [1.79, 5.78, 8.83], [4.13, 10.32, 7.3], [7.1, 9.84, 7.65], [3.75, 4.93, 6.69]], "Sn": [[2.59, 8.88, 7.15], [5.67, 3.65, 9.67]], "Zn": [[7.71, 5.9, 7.26], [7.12, 10.06, 5.75], [8.8, 7.13, 9.72], [9.74, 8.72, 6.88], [5.49, 9.8, 8.56], [7.05, 4.21, 1.5], [1.36, 10.64, 1.9], [8.27, 10.63, 8.96], [8.65, 1.96, 3.75], [3.06, 1.99, 2.88], [4.98, 7.45, 5.37], [0.15, 6.66, 8.58], [10.28, 7.77, 1.46], [5.95, 1.65, 3.84], [10.55, 4.64, 0.38], [10.02, 3.95, 5.87], [2.5, 0.14, 4.94], [6.27, 4.95, 4.42], [4.64, 3.18, 6.52], [0.47, 9.52, 9.74], [0.58, 2.48, 4.08], [6.01, 6.54, 10.4], [0.4, 6.63, 5.45], [9.56, 0.89, 0.82], [1.97, 8.27, 3.45], [6.85, 1.39, 0.99], [1.6, 5.26, 2.23], [4.6, 6.25, 2.04]]}}, "density": {"method": "The volume that VASP's r²SCAN+rVV10 gave after the learned potential's quench.", "known_error": "It was 4% from the measured density (root mean square) in 45 oxide glasses and dense films.", "g_per_cm3": 5.91}, "thermal_conductivity": {"method": "Calculated by the harmonic theory of Allen and Feldman, in r²SCAN+rVV10 without spin, by our plane-wave PAW DFT code. That relaxed the cell's atoms again at its volume, to 0.003 eV/Å, and found its force constants by perturbation theory, at 500 eV and Γ. They were interpolated to 4×4×4 wavevectors, with the long-ranged forces of the Born charges. A mode's diffusivity sums its couplings to the others by the heat flux, and we gave that sum's delta function a Gaussian's standard deviation of 0.95 meV, which is four spacings of the lower half of the modes. The modes have Bose–Einstein statistics, and the structure is frozen at every temperature. Anharmonicity, the long free paths of sound waves, any electrons' heat and a film's interfaces are left out.", "known_error": "It usually reads low, and it failed its check on films. For about 55 bulk oxide glasses at room temperature, it gave a median 0.8 of the measured value, and 0.65 to 1.1 for eight in ten. About a quarter of those were measured as diffusivities, which we multiplied by our own heat capacities. For 19 oxide and nitride films the median was 0.8 too, but that range was 0.5 to 1.6, and it predicted the changes between one laboratory's films no better than assuming none. In–Zn and In–Ga–Zn oxides read 0.45 to 0.75, and no oxide of Hf or Zr could be checked. Other temperatures are nearly unchecked, and the cold values can be much lower still, as Si₃N₄'s was at 100 K.", "at_300_k_w_per_m_k": 0.787, "along_x_y_and_z_at_300_k_w_per_m_k": [0.758, 0.797, 0.805], "by_temperature_w_per_m_k": {"100 K": 0.47, "150 K": 0.602, "200 K": 0.689, "250 K": 0.747, "300 K": 0.787, "400 K": 0.834, "500 K": 0.859, "600 K": 0.874}}, "dielectric_response": {"method": "Perturbation theory in r²SCAN+rVV10 by our DFT code, on a shifted 2×2×2 mesh, with the ions' part from the harmonic modes at Γ. One soft mode can dominate that part in a cell.", "known_error": "These weren't themselves checked against measurements. In 356 oxide cells both constants were a median 2% above those of a method in VASP, whose static constant erred by about 25% against measured oxides. That one was 1.6 to 1.8 times too high for five of nine films with much La or Zr, and only 0.4 to 0.6 of the four highest measured constants, those of Nb₂O₅, SrTa₂O₆, LaLuO₃ and a bismuth borate.", "electronic_dielectric_constant": 4.2, "static_dielectric_constant": 12.2, "mean_born_charges_e": {"Ga": 2.82, "In": 3.19, "O": -2.07, "Sn": 4.03, "Zn": 2.11}}, "run_times": ["r²SCAN+rVV10 relaxation, perturbation theory with a field and Allen–Feldman sums in our DFT code (102 atoms): 641 s on 16 vCPUs (AMD EPYC)."]}